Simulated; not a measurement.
{"formula": "CsKCa2Sb2", "space_group": "P4mm", "property": "relaxed structure and formation energy", "method": {"name": "r²SCAN+rVV10", "program": "dft"}, "notes": ["A learned potential took the relaxation's first steps, and DFT finished it. No distortion of lower symmetry was looked for, except any that an order of spins or orbitals brings, so the crystal may be unstable against one.", "The values with spin–orbit coupling rest on a further run, with no atom moved. All the others leave it out.", "The hull is built from a list of measured and predicted phases of these elements, in the same method. Most of those were relaxed by a learned potential and then loosely by DFT, which in a few left the potential's cell as it was.", "A label such as Sb1 counts that element's sites, in the structure's order.", "The formation energy is relative to bcc Cs, bcc K, fcc Ca and rhombohedral Sb.", "Our list of phases has no other structure of this formula, so none was compared.", "The gap in r²SCAN+rVV10 is typically 20 to 30% too narrow, by our tests."], "values": {"formation_energy_eV_per_atom": -0.992, "energy_above_hull_meV_per_atom": 17, "cohesive_energy_eV_per_atom": 2.94, "band_gap_eV": 1.83, "gap_is_direct": true, "least_direct_gap_eV": 1.83, "density_g_per_cm3": 3.37, "volume_Å3_per_atom": 40.74, "magnetic_order": "none", "formation_energy_with_spin_orbit_eV_per_atom": -0.992, "band_gap_with_spin_orbit_eV": 1.78, "least_direct_gap_with_spin_orbit_eV": 1.78, "dimensions_of_bonding": 3, "is_polar": true, "nearest_neighbours_Å": {"Ca–Sb": 3.15, "Cs–Sb": 3.73, "K–Sb": 3.74}, "neighbours": {"Cs": "5 Sb (1 at 3.73 and 4 at 4.06 Å), 4 Ca at 4.11 Å and 4 K at 4.43 Å [1 more Sb at 4.76 Å]", "K": "5 Sb (1 at 3.74 and 4 at 4.06 Å), 4 Ca at 4.09 Å and 4 Cs at 4.43 Å [1 more Sb at 4.75 Å]", "Ca": "4 Sb (2 at 3.15 and 2 at 3.16 Å), 4 Ca at 3.79 Å, 2 K at 4.09 Å and 2 Cs at 4.11 Å", "Sb1": "4 Ca at 3.15 Å, 1 Cs at 3.73 Å and 4 K at 4.06 Å", "Sb2": "4 Ca at 3.16 Å, 1 K at 3.74 Å and 4 Cs at 4.06 Å"}, "lowest_mixture_of_other_formulas": [{"formula": "CsCaSb", "space_group": "P4/nmm", "share_of_atoms": 0.5, "formation_energy_eV_per_atom": -1.031, "structure_is_by_analogy": true}, {"formula": "KCaSb", "space_group": "Pnma", "share_of_atoms": 0.5, "formation_energy_eV_per_atom": -0.986, "structure_is_from": "our own calculations"}], "energy_above_that_mixture_meV_per_atom": 17}, "structure": {"cell": {"a": 5.366, "c": 8.488}, "sites": [["Cs", "1a", 0, 0, 0], ["K", "1b", 0.5, 0.5, 0.2699], ["Ca", "2c", 0.5, 0, 0.6332], ["Sb", "1a", 0, 0, 0.4397], ["Sb", "1b", 0.5, 0.5, 0.8298]], "relaxed_in": "r²SCAN+rVV10", "before_relaxation": {"source": "a calculated one from the Open Quantum Materials Database", "space_group": "P4mm", "cell": {"a": 5.414, "c": 8.596}, "sites": [["Cs", "1a", 0, 0, 0], ["K", "1b", 0.5, 0.5, 0.2731], ["Ca", "2c", 0.5, 0, 0.6332], ["Sb", "1a", 0, 0, 0.4399], ["Sb", "1b", 0.5, 0.5, 0.8278]]}}, "notes_on_the_results": {"notes": ["No moments survive from a start with parallel spins.", "The band gap is direct, at M."], "on_the_method": {"known_error": "On compounds with a large volume per atom in our tests, it missed measured formation enthalpies by 0.06 eV per atom and volumes by 1.7% on average. Its competing phases and elements may have used any of our builds. Put on one zero, their energies agreed within 0.13 meV per atom in nine of ten, but about one magnetic run in fifty ended in another state."}}, "run_times": {"relaxation_and_ground_state": ["The learned potential PET-MAD, first guess at the structure, which DFT may not use (6 atoms): 12 s on 4 vCPUs (AMD EPYC).", "r²SCAN+rVV10 single point, 2 runs (6 atoms, 36 k-points): 7 s and 11 s (spin-polarised) on 4 vCPUs (Intel Xeon).", "r²SCAN+rVV10 relaxation, 2 runs (6 atoms): 19 s (150 k-points, 2 steps) and 20 s (36 k-points, 6 steps) on 4 vCPUs (Intel Xeon).", "r²SCAN+rVV10 single point with band energies, 2 runs (6 atoms, 36 k-points): 12 s (bands at 14 k-points) and 20 s (bands at 46 k-points) on 4 vCPUs (Intel Xeon).", "r²SCAN+rVV10+SOC single point with band energies (6 atoms, 36 k-points, bands at 11 k-points): 20 s on 4 vCPUs (Intel Xeon).", "Together these used 8.1 vCPU-minutes."]}}